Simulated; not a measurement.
{"formula": "Zr2FeZn", "space_group": "P4/mmm", "property": "electric field gradients and quadrupole couplings", "method": {"name": "r²SCAN", "program": "dft", "known_error": "In our tests on 74 crystals, none a known magnet or with a U, 83 quadrupole couplings lay typically 10% from the measured ones, but small ones can be far off, and in four salts with nearly degenerate d orbitals Fe's Mössbauer splittings were mostly 1.6 to 3 times too large."}, "notes": ["The gradients are for atoms at rest. Vzz is the tensor's principal value of largest size. A coupling is the size of eQVzz/h, for the isotope's tabulated quadrupole moment Q (Stone, IAEA, INDC(NDS)-0833, 2021).", "The gradients are those of the magnetic state, whose order, uneven filling of the orbitals or slight distortion can give a site a gradient or an asymmetry that the structure's symmetry forbids. Where it makes a site's atoms differ, the largest is given. An NQR line leaves out the hyperfine field of that order, which would split it.", "The remaining notes are on the crystal's structure and ground state.", "r²SCAN puts the magnetic metals Cr, Fe and Co too low in energy beside many of their compounds, so one that has been made can seem unstable, most of all where that element is among its competing phases.", "r²SCAN can give a metal moments that are too large, or that the real one lacks, and can choose the wrong order."], "caution": "Some of these results are doubtful; see the notes after them.", "values": {"sites": {"Zr": {"Vzz_1e21_V_per_m2": 1.01, "asymmetry": 0.0, "isotope": "91Zr", "quadrupole_coupling_size_MHz": 4.28, "highest_NQR_line_MHz": 1.28}, "Fe": {"Vzz_1e21_V_per_m2": 0.29, "asymmetry": 0.0}, "Zn": {"Vzz_1e21_V_per_m2": 0.1, "asymmetry": 0.0, "Vzz_axis": "along c", "isotope": "67Zn", "quadrupole_coupling_size_MHz": 0.309, "highest_NQR_line_MHz": 0.093}}}, "structure": {"cell": {"a": 3.285, "c": 6.523}, "sites": [["Zr", "2g", 0, 0, 0.2359], ["Fe", "1c", 0.5, 0.5, 0], ["Zn", "1d", 0.5, 0.5, 0.5]], "relaxed_in": "r²SCAN", "starting_structure": "a calculated one from the Alexandria database"}, "ground_state": {"method": "r²SCAN", "program": "dft", "energy_above_hull_meV_per_atom": 52, "magnetic_order": "ferrimagnetic"}, "notes_on_the_results": {"notes": ["At Zr and Fe, a coarser mesh of k-points may change the gradient by up to a quarter, or by 0.04 × 10²¹ V/m² where it is small."]}, "run_times": {"this_property": ["r²SCAN single point with electric field gradients, 2 runs (4 atoms, spin-polarised): 56 s (5,600 k-points) and 66 s (13,824 k-points) on 16 vCPUs (AMD EPYC)."]}}